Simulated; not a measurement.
{"formula": "C20H14ClNO4", "space_group": "P-1", "property": "electric field gradients and quadrupole couplings", "method": {"name": "r²SCAN+rVV10", "program": "dft", "known_error": "In our tests on 74 crystals, 83 quadrupole couplings of various elements lay typically 10% from the measured ones, and within 25% four times in five, though small ones can be far off."}, "notes": ["The gradients are for atoms at rest. Vzz is the tensor's principal value of largest size. A coupling is the size of eQVzz/h, for the isotope's tabulated quadrupole moment Q (Stone, IAEA, INDC(NDS)-0833, 2021). A site's number counts its element's sites in the structure's order.", "Our tests had no ²H, and no ¹⁴N in a molecule. Where water or a CH₃, NH₃ or NH₄ group turns, a measured coupling is an average, and can be far smaller.", "The remaining notes are on the crystal's structure and ground state.", "In a crystal of molecules, the gap in r²SCAN+rVV10 was typically 35 to 45% narrower than by G₀W₀ in our tests."], "caution": "Some of these results are doubtful; see the notes after them.", "structure": {"cell": {"a": 7.792, "b": 8.287, "c": 13.575, "alpha": 84.64, "beta": 84.34, "gamma": 65.01}, "sites": [["C", "2i", 0.0154, 0.4534, 0.2307], ["C", "2i", 0.0269, 0.8356, 0.4144], ["C", "2i", 0.0278, 0.2962, 0.0549], ["C", "2i", 0.0519, 0.2123, 0.9638], ["C", "2i", 0.0668, 0.9633, 0.2415], ["C", "2i", 0.0687, 0.833, 0.0842], ["C", "2i", 0.0837, 0.6984, 0.4879], ["C", "2i", 0.129, 0.8176, 0.3227], ["C", "2i", 0.139, 0.6396, 0.8832], ["C", "2i", 0.1453, 0.5616, 0.7963], ["C", "2i", 0.182, 0.391, 0.1705], ["C", "2i", 0.1866, 0.3142, 0.0832], ["C", "2i", 0.2087, 0.0735, 0.8242], ["C", "2i", 0.2271, 0.1545, 0.9063], ["C", "2i", 0.2421, 0.5419, 0.4679], ["C", "2i", 0.2911, 0.6611, 0.306], ["C", "2i", 0.3481, 0.5215, 0.3777], ["C", "2i", 0.3422, 0.9786, 0.7437], ["C", "2i", 0.3866, 0.1758, 0.9385], ["C", "2i", 0.3973, 0.0478, 0.365], ["H", "2i", 0.0053, 0.7114, 0.5594], ["H", "2i", -0.0098, 0.4839, 0.7017], ["H", "2i", 0.031, 0.91, 0.7296], ["H", "2i", 0.0982, 0.0422, 0.5715], ["H", "2i", 0.1893, 0.9773, 0.2025], ["H", "2i", 0.214, 0.8143, 0.0668], ["H", "2i", 0.2633, 0.653, 0.9039], ["H", "2i", 0.2746, 0.5125, 0.7487], ["H", "2i", 0.3086, 0.4014, 0.1895], ["H", "2i", 0.2973, 0.1767, 0.3352], ["H", "2i", 0.3255, 0.9632, 0.3919], ["H", "2i", 0.3743, 0.6497, 0.2358], ["H", "2i", 0.4728, 0.3991, 0.3645], ["H", "2i", 0.4699, 0.0687, 0.4238], ["O", "2i", 0.3543, 0.2594, 0.0259], ["O", "2i", 0.3379, 0.8518, 0.7068], ["O", "2i", 0.4679, 0.0462, 0.713], ["O", "2i", 0.4547, 0.8705, 0.1012], ["N", "2i", 0.028, 0.0814, 0.8336], ["Cl", "2i", 0.3115, 0.367, 0.5579]], "relaxed_in": "r²SCAN+rVV10", "starting_structure": "a measured one from the Crystallography Open Database"}, "values": {"sites": {"C1": {"Vzz_1e21_V_per_m2": 2.91, "asymmetry": 0.06}, "C2": {"Vzz_1e21_V_per_m2": 2.84, "asymmetry": 0.08}, "C3": {"Vzz_1e21_V_per_m2": 2.01, "asymmetry": 0.32}, "C4": {"Vzz_1e21_V_per_m2": 1.79, "asymmetry": 0.11}, "C5": {"Vzz_1e21_V_per_m2": 3.98, "asymmetry": 0.49}, "C6": {"Vzz_1e21_V_per_m2": -2.53, "asymmetry": 0.17}, "C7": {"Vzz_1e21_V_per_m2": 2.46, "asymmetry": 0.22}, "C8": {"Vzz_1e21_V_per_m2": 2.42, "asymmetry": 0.49}, "C9": {"Vzz_1e21_V_per_m2": 2.54, "asymmetry": 0.28}, "C10": {"Vzz_1e21_V_per_m2": 2.79, "asymmetry": 0.05}, "C11": {"Vzz_1e21_V_per_m2": 2.34, "asymmetry": 0.3}, "C12": {"Vzz_1e21_V_per_m2": -3.69, "asymmetry": 0.56}, "C13": {"Vzz_1e21_V_per_m2": 1.72, "asymmetry": 0.5}, "C14": {"Vzz_1e21_V_per_m2": 0.94, "asymmetry": 0.91}, "C15": {"Vzz_1e21_V_per_m2": -3.6, "asymmetry": 0.65}, "C16": {"Vzz_1e21_V_per_m2": 2.89, "asymmetry": 0.09}, "C17": {"Vzz_1e21_V_per_m2": 2.82, "asymmetry": 0.3}, "C18": {"Vzz_1e21_V_per_m2": -2.88, "asymmetry": 0.98}, "C19": {"Vzz_1e21_V_per_m2": -3.56, "asymmetry": 0.42}, "C20": {"Vzz_1e21_V_per_m2": 4.94, "asymmetry": 0.06}, "H1": {"Vzz_1e21_V_per_m2": 2.89, "asymmetry": 0.07, "isotope": "2H", "quadrupole_coupling_size_MHz": 0.2, "highest_NQR_line_MHz": 0.153}, "H2": {"Vzz_1e21_V_per_m2": 2.86, "asymmetry": 0.05, "isotope": "2H", "quadrupole_coupling_size_MHz": 0.198, "highest_NQR_line_MHz": 0.151}, "H3": {"Vzz_1e21_V_per_m2": 2.7, "asymmetry": 0.06, "isotope": "2H", "quadrupole_coupling_size_MHz": 0.187, "highest_NQR_line_MHz": 0.143}, "H4": {"Vzz_1e21_V_per_m2": 2.83, "asymmetry": 0.07, "isotope": "2H", "quadrupole_coupling_size_MHz": 0.196, "highest_NQR_line_MHz": 0.15}, "H5": {"Vzz_1e21_V_per_m2": 2.59, "asymmetry": 0.08, "isotope": "2H", "quadrupole_coupling_size_MHz": 0.179, "highest_NQR_line_MHz": 0.138}, "H6": {"Vzz_1e21_V_per_m2": 2.75, "asymmetry": 0.1, "isotope": "2H", "quadrupole_coupling_size_MHz": 0.19, "highest_NQR_line_MHz": 0.147}, "H7": {"Vzz_1e21_V_per_m2": 2.87, "asymmetry": 0.07, "isotope": "2H", "quadrupole_coupling_size_MHz": 0.198, "highest_NQR_line_MHz": 0.152}, "H8": {"Vzz_1e21_V_per_m2": 2.9, "asymmetry": 0.07, "isotope": "2H", "quadrupole_coupling_size_MHz": 0.201, "highest_NQR_line_MHz": 0.154}, "H9": {"Vzz_1e21_V_per_m2": 2.9, "asymmetry": 0.06, "isotope": "2H", "quadrupole_coupling_size_MHz": 0.2, "highest_NQR_line_MHz": 0.153}, "H10": {"Vzz_1e21_V_per_m2": 2.72, "asymmetry": 0.09, "isotope": "2H", "quadrupole_coupling_size_MHz": 0.188, "highest_NQR_line_MHz": 0.145}, "H11": {"Vzz_1e21_V_per_m2": 2.77, "asymmetry": 0.09, "isotope": "2H", "quadrupole_coupling_size_MHz": 0.191, "highest_NQR_line_MHz": 0.148}, "H12": {"Vzz_1e21_V_per_m2": 2.82, "asymmetry": 0.07, "isotope": "2H", "quadrupole_coupling_size_MHz": 0.195, "highest_NQR_line_MHz": 0.149}, "H13": {"Vzz_1e21_V_per_m2": 2.74, "asymmetry": 0.07, "isotope": "2H", "quadrupole_coupling_size_MHz": 0.189, "highest_NQR_line_MHz": 0.145}, "H14": {"Vzz_1e21_V_per_m2": 2.76, "asymmetry": 0.09, "isotope": "2H", "quadrupole_coupling_size_MHz": 0.191, "highest_NQR_line_MHz": 0.147}, "O1": {"Vzz_1e21_V_per_m2": 15.7, "asymmetry": 0.19, "isotope": "17O", "quadrupole_coupling_size_MHz": 9.69, "highest_NQR_line_MHz": 2.89}, "O2": {"Vzz_1e21_V_per_m2": -14.6, "asymmetry": 0.12, "isotope": "17O", "quadrupole_coupling_size_MHz": 9.06, "highest_NQR_line_MHz": 2.71}, "O3": {"Vzz_1e21_V_per_m2": 15.7, "asymmetry": 0.38, "isotope": "17O", "quadrupole_coupling_size_MHz": 9.74, "highest_NQR_line_MHz": 2.84}, "O4": {"Vzz_1e21_V_per_m2": -14.4, "asymmetry": 0.15, "isotope": "17O", "quadrupole_coupling_size_MHz": 8.91, "highest_NQR_line_MHz": 2.66}, "N": {"Vzz_1e21_V_per_m2": -4.15, "asymmetry": 0.24, "isotope": "14N", "quadrupole_coupling_size_MHz": 2.05, "highest_NQR_line_MHz": 1.66}, "Cl": {"Vzz_1e21_V_per_m2": 34.9, "asymmetry": 0.1, "Vzz_axis": "towards a neighbouring C", "isotope": "35Cl", "quadrupole_coupling_size_MHz": 69.0, "highest_NQR_line_MHz": 34.5}}}, "ground_state": {"method": "r²SCAN+rVV10", "program": "dft", "energy_above_hull_meV_per_atom": 255, "magnetic_order": "none"}, "notes_on_the_results": {"notes": ["By Löwdin's projections, Cl's p orbital along the axis of Vzz holds 1.27 electrons, and the two across it 1.94 each on average. These counts move charge from anions to cations, so they compare only between sites with like neighbours, and to about 0.03 electron. In our tests such counts followed large changes of a gradient, but not always those of about 10%.", "Where the asymmetry is near 1, Vzz's sign and axis say little.", "The remaining notes are on the crystal's structure and ground state.", "Its volume ends 7% smaller than in the measured structure from which it began. The calculation leaves out thermal and zero-point expansion."]}, "run_times": {"this_property": ["r²SCAN+rVV10 single point with electric field gradients (80 atoms, 60 k-points): 32 s on 16 vCPUs (AMD EPYC).", "r²SCAN+rVV10 single point (80 atoms, 60 k-points): 51 s on 16 vCPUs (AMD EPYC).", "Together these used 22 vCPU-minutes."]}}